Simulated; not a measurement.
{"formula": "Ag2SnF6", "space_group": "P2_1/c", "property": "refractive index and optical absorption", "method": {"name": "r²SCAN by independent particles, moved to HSE06's gap, without excitons, local fields, phonons or spin–orbit coupling", "program": "dft", "known_error": "In our tests on 54 crystals with direct gaps over 1.2 eV, it missed the refractive index measured below the gap by 3% on average, while Abbe numbers were about a quarter too high, and absorption near the edge was often only half the measured."}, "notes": ["The onsets share the error of HSE06's gap. In our tests on 80 compounds of Cu or Ag, HSE06 missed the measured gap by 0.35 eV on average, and was usually too narrow.", "The remaining notes are on the crystal's structure and ground state.", "r²SCAN puts Cu's and Ag's filled d levels too high, so such a compound's gap is typically 1 to 2 eV too narrow, and can close."], "caution": "Some of these results are doubtful; see the notes after them.", "structure": {"cell": {"a": 5.935, "b": 5.987, "c": 9.616, "beta": 119.24}, "sites": [["Ag", "4e", 0.3228, 0.0716, 0.7737], ["Sn", "2a", 0, 0, 0], ["F", "4e", 0.0395, 0.0977, 0.2067], ["F", "4e", 0.2439, 0.7502, 0.1053], ["F", "4e", 0.3043, 0.1836, 0.0414]], "relaxed_in": "r²SCAN", "starting_structure": "a calculated one from the Open Quantum Materials Database"}, "values": {"refractive_index_at_long_wavelengths": 1.52, "electronic_permittivity": 2.31, "refractive_index_at_589_nm": 1.53, "birefringence_at_long_wavelengths": 0.004, "birefringence_at_589_nm": 0.004, "abbe_number": 51, "onset_of_direct_absorption_at_1_per_μm_eV": 4.32, "onset_above_band_gap_eV": 0.77, "onset_of_direct_absorption_at_10_per_μm_eV": 7.23, "direct_absorption_at_589_nm_per_μm": 0, "efficiency_of_an_ideal_solar_cell_0.5_μm_thick_by_direct_absorption_percent": 0.0}, "ground_state": {"method": "r²SCAN", "program": "dft", "energy_above_hull_meV_per_atom": 23, "magnetic_order": "none"}, "notes_on_the_results": {"notes": ["Every transition is moved up by 1.52 eV, which makes the least direct gap 3.62 eV, as in HSE06. The band gap in HSE06 is 3.54 eV, and without phonons nothing is absorbed between the two.", "The transition across r²SCAN's least direct gap, at Γ, is forbidden or nearly so: its Kane energy 2|p|²/m is under 0.01 eV. No transition at that point up to 3.0 eV higher has a mean Kane energy of 1 eV.", "Direct absorption that is under 1 per μm, but can still matter in a thick piece, begins at the least direct gap of 3.62 eV.", "Some polarisation reaches 1 per μm at 4.18 eV, and at 4.42 eV all of them do, a spread of 0.24 eV. The first polarisation lies along b and the last along c, 90° apart.", "Up to 11 eV, the mean ε₂, smoothed by 0.1 eV, has a peak of 0.34 at 6.0 eV.", "Spin–orbit coupling, which is left out, narrows the least direct gap by 0.08 eV, and may move the onsets by as much.", "The remaining notes are on the crystal's structure and ground state.", "The crystal's relaxation moved far from the starting structure.", "The crystal lies 23 meV per atom above another structure of this formula, one from our own calculations in space group C2/m."]}, "run_times": {"this_property": ["HSE06 single point with band energies (18 atoms, 36 k-points, bands at 6 k-points): 19 s on 16 vCPUs (AMD EPYC).", "r²SCAN single point with independent-particle optics (18 atoms, 60 k-points, 155 bands, k·p interpolation between the k-points): 99 s on 4 vCPUs (AMD EPYC).", "r²SCAN single point with independent-particle optics (18 atoms, 60 k-points, 1 k-point for the optics, 28 empty bands): 34 s on 4 vCPUs (AMD EPYC).", "Together these used 14 vCPU-minutes."]}}